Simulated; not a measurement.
{"property": "adsorption energy", "adsorbate": "SiMe3(OMe)", "adsorbate_name": "methoxytrimethylsilane", "adsorbate_formula": "C4H12OSi", "surface": "dried amorphous SiO₂, with strained, exposed Si and 1.4 free OH per nm²", "series": ["Adsorption of trimethylsilyl compounds, Me3SiX, on dried amorphous SiO₂, with strained, exposed Si and 1.4 free OH per nm², changing the group X", "Adsorption of SiMe3(OMe) on amorphous SiO₂, changing how the surface is ended"], "definition": "The energy of the slab with one adsorbate, less those of the relaxed clean slab and the free adsorbate, so that a negative one means binding. It has no zero-point, thermal or spin–orbit term.", "method": "Plane-wave PAW DFT in our DFT code, with a dipole correction and Gaussian smearing of 0.01 eV, extrapolated to none. r²SCAN+rVV10 relaxed the slabs at a cutoff of 570 eV with the Γ point. rev-vdW-DF2, RPBE-D3, HSE06-D3 and ωB97M-V are self-consistent single points on those structures, at 510 eV (570 for ωB97M-V). D3 is the dftd3 library's, with zero damping for RPBE and Becke–Johnson damping for HSE06. VASP 6.6.1 repeated the main single points at 600 eV, from two starts of the spins and with a free moment. The free adsorbate is in a box, at Γ, relaxed from a conformer that the learned potential OrbMol chose. Our DFT code's cutoffs are the middle of a smooth edge, and its single points have its search for lower electronic states. The slab's runs have no spin, and that with the adsorbate was tested for a magnetic state.", "slab": "The slab was cut from a glass that the learned potential PET-MAD-S 1.6 quenched from the melt, and that r²SCAN+rVV10 relaxed to zero stress. Its lower part is held, and the cut bonds there are capped with H or OH. That potential chose which silanols to condense, and annealed the top, and r²SCAN+rVV10 then chose among several forms. Its cell has 58 O, 29 Si and 8 H, and one adsorbate on one side, which is 0.69 per nm².", "search": "The learned potential PET-MAD with D3 and another learned potential proposed poses from 240 starts and 48 further moves. DFT took a few steps in 10 trials, and went on to relax 5. The search was for the whole molecule, and didn't look for its reactions, whose products may lie much lower. Starts were put in contact, so a barrier may lie between the gas and a structure here.", "known_errors": "Against 14 measured energies of small molecules on hydroxylated silica, r²SCAN+rVV10 failed our check. It missed them by 0.51 eV on average (95% of their mean), mostly binding too strongly, and changes between like cases by 0.30 eV (326%). The other methods' errors in the energies were 83% in rev-vdW-DF2, 78% in RPBE-D3, 101% in HSE06-D3 and 93% in ωB97M-V. All but one of those cases set a powder against the best site of a small patch of glass, which has deep hollows and strained Si. They leave out additions across a Si–O bond, by a rule made after the first results. On quartz, the one crystal, r²SCAN+rVV10's error was 5%. None of those adsorbates had Si. In 76 adsorptions of molecules on silicon and, less often, its oxide and nitride, mostly weak ones, the mean differences from our values corrected to CCSD(T) were 8% (0.05 eV) for r²SCAN+rVV10, 10% for rev-vdW-DF2, 12% for ωB97M-V, 15% for RPBE-D3 and 17% for HSE06-D3. In 70 random cases, two searches that were at least as thorough as this one differed by over 0.05 eV in five (by up to 1.2 eV, or about 50%), and in a sixth only one of them found a minimum with the molecule whole. So a lower structure is missed in a few per cent or more. In 25 cases, 1.3 to 2 times the area moved the energy by 0.02 eV on average (1%), and 0.19 at most. In 27 cases on nine crystalline faces, a slab half as thick again moved it by 0.01 eV on average (1%) and 0.08 at most, but on rutile TiO₂(110) the thickness moved it by up to 0.3 eV (12%). ", "notes": ["This is one patch of 1.5 nm² of one glass, whose sites differ from each other and from other patches'. It has strained small rings, and hollows about 5 Å deep. Its two silanols are a vicinal pair, with no hydrogen bond. One top Si is strongly flattened, and may be unusually reactive.", "The energies here count from a higher, metastable form."], "in_r²SCAN+rVV10": {"geometry": {"about": "A bond here is a distance within 0.4 Å of the sum of two covalent radii, or 0.3 Å with H.", "binding": "Its O is bonded to 1 Si of the surface.", "bonds_to_the_surface": {"adsorbate O (which had bonds to 1 C and 1 Si) to surface Si (which had bonds to 4 O)": {"ang": [1.81], "bond_index_ICOBI": [0.47]}}, "height_of_its_lowest_O_over_the_outermost_O_ang": 0.31, "its_most_changed_bonds_free_and_adsorbed_ang": {"Si–O": [[1.653, 1.751]], "C–O": [[1.413, 1.468]], "Si–C": [[1.868, 1.849], [1.868, 1.859], [1.858, 1.854]]}, "angles_free_and_adsorbed_deg": {"at its bonded O": [[122.8], [115.7]]}, "largest_move_in_the_slab_but_for_H_ang": {"O": 0.47}, "shortest_distance_to_its_periodic_images_ang": 6.65}, "parts_of_the_energy_eV": {"straining_the_slab": 1.05, "straining_the_adsorbate": 0.28, "joining_the_two_in_those_shapes": -2.86}, "rVV10's_term_within_the_whole_eV": -0.42, "bader_charges_e": {"net_on_the_adsorbate's_atoms": 0.05, "at_its_closest_bonds_before_and_after": {"adsorbate O (which had bonds to 1 C and 1 Si)": [-1.42, -1.47], "surface Si (which had bonds to 4 O)": [3.31, 3.34]}}, "dipole_of_the_free_adsorbate_debye": 0.98, "shift_of_the_vacuum_level_on_adsorption_eV": -1.2, "other_relaxed_structures": [{"binding": "No atom of it is within bonding distance of the surface. It accepts 1 hydrogen bond.", "energy_from_the_same_zero_eV": -0.84}], "structure": {"about": "In Å, from the slab's nearest atom, with z along the outward normal.", "cell_ang": [[12.048, 0.0, 0.0], [-0.184, 12.041, 0.0], [0.0, 0.0, 31.0]], "adsorbate": ["Si 0.94 -1.55 2.63", "C 2.77 -1.86 2.67", "H 3.21 -1.70 1.68", "H 2.97 -2.89 2.96", "H 3.29 -1.21 3.37", "C 0.27 -1.06 4.30", "H -0.78 -0.75 4.22", "H 0.31 -1.92 4.97", "H 0.83 -0.25 4.77", "C -0.05 -2.95 1.96", "H 0.29 -3.26 0.97", "H -1.11 -2.68 1.90", "H 0.06 -3.79 2.65", "C 1.26 1.13 2.23", "O 0.73 -0.11 1.65", "H 0.48 1.62 2.79", "H 1.59 1.76 1.41", "H 2.11 0.87 2.86"], "nearest_atoms_of_the_slab": ["Si 0.00 0.00 0.00", "H -1.71 -4.85 1.16", "O 0.94 -1.39 -0.46", "O -0.74 1.47 0.48", "O 1.04 0.97 -0.93", "O -1.52 -0.85 0.15", "O 5.28 -3.02 0.50", "O 2.89 -4.79 0.98", "O 3.06 -3.05 -0.87", "Si 4.02 -4.00 0.02", "O 2.62 4.64 1.48", "O -1.95 -5.78 1.21", "O 0.55 -6.45 0.73", "Si 2.12 -1.86 -1.47", "Si 2.15 -6.23 0.54", "Si -3.12 -0.47 -0.06", "H 3.54 4.75 1.71", "O -1.80 3.76 0.83", "Si -2.09 2.26 0.19", "O -1.15 -2.16 -2.29", "O 3.17 -0.69 -1.90", "O -4.36 -1.41 0.53", "Si 1.08 1.71 -2.34", "O 5.66 -0.92 -1.09", "O -0.19 -4.54 -2.59", "Si 6.44 -2.12 -0.33", "Si -1.03 -6.82 0.37"]}}, "orbital_levels_from_the_vacuum_eV": {"about": "A thin slab's edges differ from a thick crystal's, and may be those of either face. An empty level within 1.2 eV of the vacuum is left out.", "r²SCAN+rVV10": {"clean_slab_over_the_whole_zone": {"highest_filled": -8.0, "lowest_empty": -2.19}, "free_adsorbate": {"highest_filled": -6.44}, "with_the_adsorbate_on_the_mesh": {"highest_filled": -6.4, "shares_of_those_on_the_adsorbate": [0.01]}}, "HSE06": {"clean_slab_over_the_whole_zone": {"highest_filled": -8.93, "lowest_empty": -2.01}, "free_adsorbate": {"highest_filled": -7.24}, "with_the_adsorbate_on_the_mesh": {"highest_filled": -7.3, "shares_of_those_on_the_adsorbate": [0.01]}}}, "runs_below": "They are those on the slab with its adsorbate, and any that ran out of memory. The references' had like inputs, and are left out with their warnings. The first steps were stopped after six on purpose, which our DFT code can call a failure.", "run_times": ["relaxations with a learned potential, and not DFT (113 atoms): 53 s on one shared H100.", "search for poses with the learned potential PET-MAD-S 1.6.0 and D3 (113 atoms): 1,484 s on 16 vCPUs (AMD EPYC).", "r²SCAN+rVV10 first steps from several poses in our DFT code, 3 runs (113 atoms): 146 to 487 s each on 8 vCPUs (AMD EPYC).", "r²SCAN+rVV10 relaxation in our DFT code, 5 runs (113 atoms): 78 to 536 s each on 8 vCPUs (AMD EPYC, Intel Xeon).", "r²SCAN+rVV10 single point in our DFT code, 3 runs (113 atoms): 91 to 437 s each on 8 vCPUs (AMD EPYC, Intel Xeon).", "rev-vdW-DF2 and RPBE single points in our DFT code (113 atoms): 68 s on 8 vCPUs (Intel Xeon).", "HSE06 single point in our DFT code (113 atoms): 490 s on 8 vCPUs (Intel Xeon).", "ωB97M-V single point in our DFT code (113 atoms): 583 s on 8 vCPUs (AMD EPYC)."]}